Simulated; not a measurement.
{"formula": "Sr4IrO6", "space_group": "R-3c", "property": "surface energy and band edges", "of": {"face": "(1 1 -2 0)", "termination": "2 Sr, with 2 O at 0.11 Å beneath it as cut"}, "method": {"name": "r²SCAN on a slab", "program": "dft", "known_error": "Magnets with a gap are untested, and on ten faces of other crystals ionisation energies were on average 0.8 eV too low in r²SCAN and 0.4 eV off in HSE06, and up to 1.7 and 1.1 too low."}, "notes": ["The slab was started in the crystal's magnetic order, and no other was tried at the face.", "The moments are sizes, for each element's outermost atoms, however deep those lie. Each is within a sphere whose radius is about 0.4 of its atom's shortest bond, so a change in that bond at the face changes the value by that alone.", "The cut breaks 24.1 Sr–O (2.59 to 2.82 Å) bonds per nm², for the two new faces together.", "The slab's atoms weren't shaken in DFT, so any distortion that orders the orbitals at the face may have been missed. In our tests with a U on six faces whose ions have a choice of orbitals, shaking lowered two surface energies, by 12 and 23%.", "The slab is bare and stoichiometric. A learned potential (PET-OMat) chose its cut and starting positions, from which r²SCAN relaxed it, with its middle held. A reconstruction may have been missed.", "The remaining notes are on the crystal's structure and ground state.", "The ground state's two gaps alone don't show whether spin–orbit coupling has inverted the bands.", "The magnetic orders were compared without spin–orbit coupling, which is strong on Ir, and can change which is lowest.", "r²SCAN can choose the wrong magnetic order, or give one to a crystal that really has none."], "caution": "Some of these results are doubtful; see the notes after them.", "values": {"surface_energy_J_per_m2": 0.9, "ionisation_energy_eV": 2.39, "electron_affinity_eV": 2.24, "gap_at_face_eV": 0.15, "tensile_surface_stress_averaged_over_directions_N_per_m": 0.1, "outer_atoms_move_out_from_slab_middle_A": {"Sr": -0.26}, "moment_within_spheres_of_topmost_atoms_μB": {"Ir": 0.46}, "their_moment_within_spheres_in_the_crystal_μB": {"Ir": 0.47}}, "structure": {"cell": {"a": 9.759, "c": 11.85}, "sites": [["Sr", "6a", 0, 0, 0.25], ["Sr", "18e", 0.3659, 0, 0.25], ["Ir", "6b", 0, 0, 0], ["O", "36f", 0.0269, 0.1846, 0.4008]], "relaxed_in": "r²SCAN", "starting_structure": "a measured one from the Crystallography Open Database", "slab": {"atoms": 110, "thickness_A": 24.5, "surface_cell": {"a": 6.85, "b": 9.7, "gamma": 90.3}}}, "ground_state": {"method": "r²SCAN", "program": "dft", "energy_above_hull_meV_per_atom": 0, "magnetic_order": "ferromagnetic", "kind_of_order_is_decided_in_this_method": false}, "notes_on_the_results": {"notes": ["A calculation of the band edges in HSE06 failed.", "The values leave out spin–orbit coupling, which takes the crystal's gap from 0.15 to 0.12 eV, and can move both band edges. If it inverts the bands, the real face may have states that cross the gap.", "The remaining notes are on the crystal's structure and ground state.", "The magnetic order is undecided, since the lowest states are too close to rank with confidence.", "A distortion to a lower symmetry strains the crystal by up to 0.9% and shifts atoms by up to 0.04 Å, which is averaged out in the structure that is given.", "Without a U, the gap in r²SCAN of a compound with moments on an open d shell can be several times too narrow."]}, "run_times": {"this_property": ["The learned potential PET-OMat, first guess at the structure, which DFT may not use (22 atoms): 12 s on 4 vCPUs (AMD EPYC).", "The learned potential PET-OMat, screening and relaxations of candidate slabs, 4 runs: from 92 s (at most 96 atoms, 1 face) to 4.3 min (at most 96 atoms, 10 faces) on 16 vCPUs, summing to 10 min.", "r²SCAN relaxation in a fixed cell, 6 runs (spin-polarised, cell with vacuum): from 10 min (44 atoms, 16 k-points, 8 steps) to 46 min (66 atoms, 12 k-points, 12 steps) on 16 vCPUs, summing to 2.7 h.", "r²SCAN single point, 13 runs (spin-polarised): from 38 s (22 atoms, 105 k-points) to 29 min (66 atoms, 25 k-points, cell with vacuum) on 16 vCPUs, summing to 96 min.", "r²SCAN single point with band energies, 4 runs (spin-polarised): from 28 s (22 atoms, 54 k-points, bands at 1 k-point) to 44 min (66 atoms, 25 k-points, bands at 20 k-points, cell with vacuum) on 16 vCPUs (Intel Xeon), summing to 1.8 h.", "r²SCAN single point with band energies (22 atoms, 3×3×3 k-mesh, bands at 1 k-point, spin-polarised): 59 s on 4 vCPUs (AMD EPYC).", "HSE06 single point with band energies (22 atoms, 3×3×3 k-mesh, bands at 4 k-points, spin-polarised): 5.3 min on 16 vCPUs (Intel Xeon).", "HSE06 single point, unfinished, 2 runs (66 atoms, 6 k-points, spin-polarised, cell with vacuum): 5.3 to 5.5 h each on 16 vCPUs (AMD EPYC).", "HSE06 single point (44 atoms, 9 k-points, spin-polarised, cell with vacuum): 34 min on 16 vCPUs (AMD EPYC).", "Together these used 284 vCPU-hours.", "These runs were for 3 cuts of its faces together."]}}